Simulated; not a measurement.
{"material": "amorphous Al₀.₉Si₀.₁O₁.₃₃N₀.₁₅ on GaN", "family": "amorphous insulators on GaN and silicon carbide", "design": {"channel": "GaN", "host": "Al", "guest": "Si", "share": 0.1, "nitrogen": 0.1}, "what": "one periodic stack of amorphous Al₀.₉Si₀.₁O₁.₃₃N₀.₁₅ and GaN(0001), with two interfaces", "formula": "Al46Ga120H18N128O76Si5", "method": "Quenched from the melt with the learned potential PET-MAD, and partly relaxed in r²SCAN with the channel's inner planes held. The barriers use this stack's line-up, HSE06 edges for the channel, and dielectric-dependent PBE0 edges for the vibrating glass. The channel is two mirrored halves, whose backs are capped with hydrogen and face each other across a gap.", "check_against_measurements": {"summary": "Barriers for holes were compared with 18 photoemission values from three groups, mostly of simple oxides on GaN. A change of insulator within one group's values was 0.63 eV off, against 1.03 eV for predicting no change, but among the metal oxides alone it was hardly better than predicting no change. Barriers for electrons failed the same check (1.6 eV off, no better than no change), and oxynitrides, the interface's own dipole and the other properties are unchecked.", "properties": {"barrier for holes": {"bar": "missed, with an error in a change of 0.63 eV, where 0.5 was allowed and predicting no change gives 1.03", "least_change_taken_as_resolved": "0.65 eV"}}, "failed": {"barrier for electrons": "an error in a change of 1.63 eV, against a bar of 0.50 and 1.60 for predicting no change"}}, "known_limit": "Against 12 measured cases on GaN and SiC, ten of this method's conduction edges were within about 0.8 eV, as often high as low. MgO's was about 3 eV too low, and that of an oxide of Al and Ti 1.5 eV too high. So a change in the barrier for electrons between insulators was no better than predicting none.", "caveats": ["By our own rule, a cell is partly crystallised if its cations' strongest Bragg peak is over half a perfect crystal's. Glassy ones have 0.15 to 0.4 of it, and some lie between.", "The hybrid's gaps of these glasses can miss those of real films by about 2 eV either way. Silica's is 9.9 eV against a measured 8.9 (Afanas'ev and Stesmans, 2000), and MgO's barriers on GaN are 2.3 eV for holes and 0.1 for electrons, against a measured 1.2 and 2.8 (Supardan and colleagues, 2019)."], "against_photoemission": "This very pair wasn't compared. In the check's Al₂O₃ on GaN, the insulator's conduction edge over the channel's valence edge is 0.13 eV above the median of 3 series of measurements (whose values span 0.8 eV), and the barrier for holes is within 0.1 eV of the median of 2 series of measurements (whose values span 0.8 eV). Nitrogen moves the valence edge, and this design may miss by another amount.", "quench_ps": 13.8, "partly_crystallised": false, "strongest_bragg_peak_of_the_cations": 0.211, "barriers_ev": {"electrons": 2.673, "holes": 0.753}, "r2scan_gap_at_one_k_point_ev": 1.572, "largest_force_left_ev_angstrom": 0.115, "structure_from_learned_potential": {"lattice_angstrom": [[9.567, 5.524, 0.0], [-9.567, 5.524, 0.0], [0.0, 0.0, 45.459]], "sites_fractional": [["Ga", 0.9984, 0.494, 0.6151], ["Ga", 0.1722, 0.8247, 0.6153], ["Ga", 0.0052, 0.9991, 0.6142], ["Ga", 0.1667, 0.3345, 0.6182], ["Ga", 0.3346, 0.6613, 0.6152], ["Ga", 0.33, 0.1596, 0.6188], ["Ga", 0.4926, 0.4862, 0.6171], ["Ga", 0.6677, 0.8294, 0.6177], ["Ga", 0.4993, 0.9933, 0.6182], ["Ga", 0.6674, 0.3359, 0.6188], ["Ga", 0.8325, 0.6603, 0.6159], ["Ga", 0.8366, 0.1683, 0.6153], ["N", 0.1678, 0.6594, 0.6014], ["N", 0.3333, 0.9963, 0.6036], ["N", 0.1714, 0.1699, 0.6034], ["N", 0.3337, 0.4965, 0.6024], ["N", 0.5023, 0.8296, 0.6028], ["N", 0.4967, 0.3232, 0.6031], ["N", 0.6622, 0.6584, 0.6045], ["N", 0.8345, 0.9971, 0.6026], ["N", 0.6646, 0.1647, 0.6053], ["N", 0.8315, 0.494, 0.6017], ["N", 0.0041, 0.829, 0.6034], ["N", 0.0021, 0.3309, 0.6015], ["Ga", 0.1667, 0.6654, 0.559], ["Ga", 0.3338, 0.0004, 0.5602], ["Ga", 0.1685, 0.1685, 0.5602], ["Ga", 0.3332, 0.4993, 0.5598], ["Ga", 0.5007, 0.8332, 0.56], ["Ga", 0.4997, 0.3317, 0.5603], ["Ga", 0.6655, 0.6655, 0.5606], ["Ga", 0.833, 0.9996, 0.5598], ["Ga", 0.666, 0.1669, 0.5609], ["Ga", 0.8325, 0.4984, 0.5595], ["Ga", 0.0005, 0.8324, 0.5598], ["Ga", 0.0009, 0.3332, 0.5594], ["N", 0.0, 0.5, 0.546], ["N", 0.1667, 0.8333, 0.546], ["N", 0.0, 0.0, 0.546], ["N", 0.1667, 0.3333, 0.546], ["N", 0.3333, 0.6667, 0.546], ["N", 0.3333, 0.1667, 0.546], ["N", 0.5, 0.5, 0.546], ["N", 0.6667, 0.8333, 0.546], ["N", 0.5, 0.0, 0.546], ["N", 0.6667, 0.3333, 0.546], ["N", 0.8333, 0.6667, 0.546], ["N", 0.8333, 0.1667, 0.546], ["Ga", 0.0, 0.5, 0.5029], ["Ga", 0.1667, 0.8333, 0.5029], ["Ga", 0.0, 0.0, 0.5029], ["Ga", 0.1667, 0.3333, 0.5029], ["Ga", 0.3333, 0.6667, 0.5029], ["Ga", 0.3333, 0.1667, 0.5029], ["Ga", 0.5, 0.5, 0.5029], ["Ga", 0.6667, 0.8333, 0.5029], ["Ga", 0.5, 0.0, 0.5029], ["Ga", 0.6667, 0.3333, 0.5029], ["Ga", 0.8333, 0.6667, 0.5029], ["Ga", 0.8333, 0.1667, 0.5029], ["N", 0.1667, 0.6667, 0.4889], ["N", 0.3333, 1.0, 0.4889], ["N", 0.1667, 0.1667, 0.4889], ["N", 0.3333, 0.5, 0.4889], ["N", 0.5, 0.8333, 0.4889], ["N", 0.5, 0.3333, 0.4889], ["N", 0.6667, 0.6667, 0.4889], ["N", 0.8333, 1.0, 0.4889], ["N", 0.6667, 0.1667, 0.4889], ["N", 0.8333, 0.5, 0.4889], ["N", 0.0, 0.8333, 0.4889], ["N", 1.0, 0.3333, 0.4889], ["Ga", 0.1667, 0.6667, 0.4458], ["Ga", 0.3333, 1.0, 0.4458], ["Ga", 0.1667, 0.1667, 0.4458], ["Ga", 0.3333, 0.5, 0.4458], ["Ga", 0.5, 0.8333, 0.4458], ["Ga", 0.5, 0.3333, 0.4458], ["Ga", 0.6667, 0.6667, 0.4458], ["Ga", 0.8333, 1.0, 0.4458], ["Ga", 0.6667, 0.1667, 0.4458], ["Ga", 0.8333, 0.5, 0.4458], ["Ga", 0.0, 0.8333, 0.4458], ["Ga", 1.0, 0.3333, 0.4458], ["N", 0.0, 0.5, 0.4317], ["N", 0.1667, 0.8333, 0.4317], ["N", 0.0, 0.0, 0.4317], ["N", 0.1667, 0.3333, 0.4317], ["N", 0.3333, 0.6667, 0.4317], ["N", 0.3333, 0.1667, 0.4317], ["N", 0.5, 0.5, 0.4317], ["N", 0.6667, 0.8333, 0.4317], ["N", 0.5, 0.0, 0.4317], ["N", 0.6667, 0.3333, 0.4317], ["N", 0.8333, 0.6667, 0.4317], ["N", 0.8333, 0.1667, 0.4317], ["Ga", 0.0, 0.5, 0.3887], ["Ga", 0.1667, 0.8333, 0.3887], ["Ga", 0.0, 0.0, 0.3887], ["Ga", 0.1667, 0.3333, 0.3887], ["Ga", 0.3333, 0.6667, 0.3887], ["Ga", 0.3333, 0.1667, 0.3887], ["Ga", 0.5, 0.5, 0.3887], ["Ga", 0.6667, 0.8333, 0.3887], ["Ga", 0.5, 0.0, 0.3887], ["Ga", 0.6667, 0.3333, 0.3887], ["Ga", 0.8333, 0.6667, 0.3887], ["Ga", 0.8333, 0.1667, 0.3887], ["N", 0.1667, 0.6667, 0.3746], ["N", 0.3333, 1.0, 0.3746], ["N", 0.1667, 0.1667, 0.3746], ["N", 0.3333, 0.5, 0.3746], ["N", 0.5, 0.8333, 0.3746], ["N", 0.5, 0.3333, 0.3746], ["N", 0.6667, 0.6667, 0.3746], ["N", 0.8333, 1.0, 0.3746], ["N", 0.6667, 0.1667, 0.3746], ["N", 0.8333, 0.5, 0.3746], ["N", 0.0, 0.8333, 0.3746], ["N", 1.0, 0.3333, 0.3746], ["H", 0.3333, 1.0, 0.3522], ["H", 0.1667, 0.1667, 0.3522], ["H", 0.3333, 0.5, 0.3522], ["H", 0.5, 0.8333, 0.3522], ["H", 0.6667, 0.6667, 0.3522], ["H", 0.6667, 0.1667, 0.3522], ["H", 0.8333, 0.5, 0.3522], ["H", 0.0, 0.8333, 0.3522], ["H", 1.0, 0.3333, 0.3522], ["Ga", 0.0019, 0.507, 0.0017], ["Ga", 0.1685, 0.8362, 0.0022], ["Ga", 0.9992, 0.0029, 0.0004], ["Ga", 0.1714, 0.3411, 0.9998], ["Ga", 0.3349, 0.6724, 0.0021], ["Ga", 0.3284, 0.1668, 0.9969], ["Ga", 0.5041, 0.5094, 0.0006], ["Ga", 0.6691, 0.8387, 0.002], ["Ga", 0.5069, 0.0104, 0.9974], ["Ga", 0.6705, 0.3379, 0.9973], ["Ga", 0.8329, 0.6702, 0.0017], ["Ga", 0.8378, 0.173, 0.0029], ["N", 0.1693, 0.6725, 0.0158], ["N", 0.3364, 0.0063, 0.0126], ["N", 0.1667, 0.1699, 0.0133], ["N", 0.337, 0.506, 0.0151], ["N", 0.5024, 0.8414, 0.0134], ["N", 0.4972, 0.3347, 0.0111], ["N", 0.6689, 0.6719, 0.0156], ["N", 0.8362, 0.0044, 0.0154], ["N", 0.6703, 0.1731, 0.0144], ["N", 0.833, 0.5042, 0.0149], ["N", 0.0012, 0.8373, 0.0142], ["N", 0.005, 0.3409, 0.0151], ["Ga", 0.1667, 0.667, 0.0581], ["Ga", 0.3348, 0.0019, 0.0564], ["Ga", 0.1672, 0.1673, 0.0566], ["Ga", 0.3337, 0.5003, 0.0575], ["Ga", 0.5005, 0.8352, 0.0569], ["Ga", 0.4997, 0.333, 0.0557], ["Ga", 0.6668, 0.667, 0.0579], ["Ga", 0.8342, 0.0006, 0.0579], ["Ga", 0.6667, 0.1676, 0.0569], ["Ga", 0.8327, 0.4996, 0.0573], ["Ga", 0.9999, 0.8338, 0.0574], ["Ga", 0.0012, 0.3345, 0.0576], ["N", 0.0, 0.5, 0.0712], ["N", 0.1667, 0.8333, 0.0712], ["N", 0.0, 0.0, 0.0712], ["N", 0.1667, 0.3333, 0.0712], ["N", 0.3333, 0.6667, 0.0712], ["N", 0.3333, 0.1667, 0.0712], ["N", 0.5, 0.5, 0.0712], ["N", 0.6667, 0.8333, 0.0712], ["N", 0.5, 0.0, 0.0712], ["N", 0.6667, 0.3333, 0.0712], ["N", 0.8333, 0.6667, 0.0712], ["N", 0.8333, 0.1667, 0.0712], ["Ga", 0.0, 0.5, 0.1143], ["Ga", 0.1667, 0.8333, 0.1143], ["Ga", 0.0, 0.0, 0.1143], ["Ga", 0.1667, 0.3333, 0.1143], ["Ga", 0.3333, 0.6667, 0.1143], ["Ga", 0.3333, 0.1667, 0.1143], ["Ga", 0.5, 0.5, 0.1143], ["Ga", 0.6667, 0.8333, 0.1143], ["Ga", 0.5, 0.0, 0.1143], ["Ga", 0.6667, 0.3333, 0.1143], ["Ga", 0.8333, 0.6667, 0.1143], ["Ga", 0.8333, 0.1667, 0.1143], ["N", 0.1667, 0.6667, 0.1283], ["N", 0.3333, 1.0, 0.1283], ["N", 0.1667, 0.1667, 0.1283], ["N", 0.3333, 0.5, 0.1283], ["N", 0.5, 0.8333, 0.1283], ["N", 0.5, 0.3333, 0.1283], ["N", 0.6667, 0.6667, 0.1283], ["N", 0.8333, 1.0, 0.1283], ["N", 0.6667, 0.1667, 0.1283], ["N", 0.8333, 0.5, 0.1283], ["N", 0.0, 0.8333, 0.1283], ["N", 1.0, 0.3333, 0.1283], ["Ga", 0.1667, 0.6667, 0.1714], ["Ga", 0.3333, 1.0, 0.1714], ["Ga", 0.1667, 0.1667, 0.1714], ["Ga", 0.3333, 0.5, 0.1714], ["Ga", 0.5, 0.8333, 0.1714], ["Ga", 0.5, 0.3333, 0.1714], ["Ga", 0.6667, 0.6667, 0.1714], ["Ga", 0.8333, 1.0, 0.1714], ["Ga", 0.6667, 0.1667, 0.1714], ["Ga", 0.8333, 0.5, 0.1714], ["Ga", 0.0, 0.8333, 0.1714], ["Ga", 1.0, 0.3333, 0.1714], ["N", 0.0, 0.5, 0.1855], ["N", 0.1667, 0.8333, 0.1855], ["N", 0.0, 0.0, 0.1855], ["N", 0.1667, 0.3333, 0.1855], ["N", 0.3333, 0.6667, 0.1855], ["N", 0.3333, 0.1667, 0.1855], ["N", 0.5, 0.5, 0.1855], ["N", 0.6667, 0.8333, 0.1855], ["N", 0.5, 0.0, 0.1855], ["N", 0.6667, 0.3333, 0.1855], ["N", 0.8333, 0.6667, 0.1855], ["N", 0.8333, 0.1667, 0.1855], ["Ga", 0.0, 0.5, 0.2285], ["Ga", 0.1667, 0.8333, 0.2285], ["Ga", 0.0, 0.0, 0.2285], ["Ga", 0.1667, 0.3333, 0.2285], ["Ga", 0.3333, 0.6667, 0.2285], ["Ga", 0.3333, 0.1667, 0.2285], ["Ga", 0.5, 0.5, 0.2285], ["Ga", 0.6667, 0.8333, 0.2285], ["Ga", 0.5, 0.0, 0.2285], ["Ga", 0.6667, 0.3333, 0.2285], ["Ga", 0.8333, 0.6667, 0.2285], ["Ga", 0.8333, 0.1667, 0.2285], ["N", 0.1667, 0.6667, 0.2426], ["N", 0.3333, 1.0, 0.2426], ["N", 0.1667, 0.1667, 0.2426], ["N", 0.3333, 0.5, 0.2426], ["N", 0.5, 0.8333, 0.2426], ["N", 0.5, 0.3333, 0.2426], ["N", 0.6667, 0.6667, 0.2426], ["N", 0.8333, 1.0, 0.2426], ["N", 0.6667, 0.1667, 0.2426], ["N", 0.8333, 0.5, 0.2426], ["N", 0.0, 0.8333, 0.2426], ["N", 1.0, 0.3333, 0.2426], ["H", 0.3333, 1.0, 0.265], ["H", 0.1667, 0.1667, 0.265], ["H", 0.3333, 0.5, 0.265], ["H", 0.5, 0.8333, 0.265], ["H", 0.6667, 0.6667, 0.265], ["H", 0.6667, 0.1667, 0.265], ["H", 0.8333, 0.5, 0.265], ["H", 0.0, 0.8333, 0.265], ["H", 1.0, 0.3333, 0.265], ["O", 0.2095, 0.4586, 0.8682], ["O", 0.3448, 0.6623, 0.6578], ["O", 0.297, 0.6788, 0.758], ["O", 0.0942, 0.2173, 0.754], ["Al", 0.299, 0.5767, 0.8386], ["O", 0.7068, 0.8618, 0.6572], ["Al", 0.6754, 0.7808, 0.6953], ["N", 0.9788, 0.3323, 0.9097], ["O", 0.3675, 0.7327, 0.8575], ["O", 0.7626, 0.6857, 0.7058], ["Al", 0.6288, 0.6297, 0.7775], ["O", 0.0554, 0.8316, 0.6919], ["N", 0.8012, 0.0214, 0.9073], ["O", 0.9454, 0.7776, 0.8011], ["Al", 0.1681, 0.6743, 0.9458], ["Al", 0.9739, 0.5133, 0.7307], ["Al", 0.6435, 0.3758, 0.7474], ["O", 0.7591, 0.1724, 0.8068], ["Al", 0.8415, 0.0094, 0.9451], ["O", 0.32, 0.137, 0.6619], ["O", 0.3106, 0.6625, 0.9613], ["O", 0.6972, 0.9632, 0.8556], ["Al", 0.4661, 0.4869, 0.7228], ["O", 0.9144, 0.9868, 0.8131], ["N", 0.1841, 0.3641, 0.9582], ["Al", 0.8237, 0.3283, 0.7819], ["O", 0.519, 0.159, 0.8409], ["Al", 0.3526, 0.5346, 0.9443], ["O", 0.1569, 0.8245, 0.9602], ["O", 0.6549, 0.795, 0.7761], ["O", 0.2836, 0.9102, 0.7482], ["N", 0.1784, 0.6752, 0.9037], ["Al", 0.1296, 0.9573, 0.9435], ["O", 0.8108, 0.3775, 0.7446], ["O", 0.0844, 0.4807, 0.7074], ["O", 0.1591, 0.5981, 0.8188], ["O", 0.8851, 0.5653, 0.9084], ["Al", 0.8667, 0.0254, 0.6676], ["O", 0.6335, 0.2815, 0.781], ["O", 0.8456, 0.9525, 0.7013], ["O", 0.1558, 0.9903, 0.8414], ["Al", 0.0081, 0.3484, 0.9479], ["Al", 0.1446, 0.0431, 0.8791], ["O", 0.8933, 0.5, 0.8016], ["O", 0.1886, 0.7771, 0.6564], ["Al", 0.8355, 0.0782, 0.8301], ["O", 0.957, 0.9465, 0.8722], ["O", 0.6408, 0.365, 0.6584], ["O", 0.2683, 0.1327, 0.9546], ["O", 0.0061, 0.7186, 0.8541], ["Al", 0.4113, 0.4232, 0.8003], ["Si", 0.3154, 0.0395, 0.7689], ["Al", 0.1989, 0.5537, 0.7837], ["O", 0.3421, 0.1654, 0.8749], ["O", 0.9975, 0.6765, 0.7472], ["O", 0.7, 0.7258, 0.9075], ["O", 0.9553, 0.2008, 0.8538], ["Al", 0.8943, 0.6313, 0.7789], ["Al", 0.0078, 0.3515, 0.676], ["O", 0.9924, 0.4912, 0.6553], ["O", 0.8752, 0.1828, 0.6553], ["O", 0.5056, 0.6107, 0.6939], ["O", 0.4235, 0.419, 0.6554], ["Al", 0.5784, 0.1448, 0.8063], ["Al", 0.1414, 0.0132, 0.68], ["Al", 0.9633, 0.1754, 0.891], ["Al", 0.0791, 0.4758, 0.8867], ["Al", 0.11, 0.3578, 0.7304], ["O", 0.0502, 0.4333, 0.7629], ["O", 0.3665, 0.3997, 0.9182], ["Al", 0.5262, 0.2387, 0.8742], ["O", 0.7295, 0.5615, 0.7621], ["O", 0.3898, 0.0386, 0.7992], ["O", 0.4625, 0.9451, 0.6572], ["O", 0.1675, 0.3806, 0.6579], ["O", 0.39, 0.6325, 0.9095], ["Al", 0.214, 0.1658, 0.7451], ["O", 0.4614, 0.5348, 0.8562], ["O", 0.2846, 0.4095, 0.7136], ["N", 0.6534, 0.2104, 0.8972], ["O", 0.799, 0.0523, 0.7534], ["O", 0.5152, 0.5747, 0.9615], ["Al", 0.9384, 0.0727, 0.7298], ["Al", 0.6815, 0.6948, 0.9442], ["Al", 0.2274, 0.2519, 0.9345], ["O", 0.8088, 0.6527, 0.9603], ["O", 0.3439, 0.8026, 0.7063], ["O", 0.5903, 0.5375, 0.811], ["Al", 0.9535, 0.8521, 0.8391], ["O", 0.1162, 0.1579, 0.9049], ["Al", 0.7331, 0.5259, 0.6861], ["N", 0.0067, 0.5162, 0.9599], ["O", 0.894, 0.5508, 0.7004], ["O", 0.384, 0.1878, 0.7506], ["O", 0.3098, 0.5061, 0.8041], ["Al", 0.7739, 0.8626, 0.8808], ["O", 0.6535, 0.4258, 0.8681], ["O", 0.9344, 0.9012, 0.7469], ["O", 0.598, 0.8316, 0.7221], ["O", 0.8498, 0.6424, 0.655], ["O", 0.5184, 0.9343, 0.7592], ["O", 0.478, 0.9075, 0.9005], ["N", 0.5649, 0.3952, 0.7108], ["Al", 0.0074, 0.6591, 0.6717], ["Si", 0.3417, 0.8026, 0.6711], ["Al", 0.4719, 0.3039, 0.6751], ["O", 0.9904, 0.985, 0.9579], ["Al", 0.983, 0.9394, 0.7837], ["O", 0.3473, 0.2614, 0.8137], ["Al", 0.6309, 0.565, 0.8493], ["O", 0.7655, 0.7378, 0.8508], ["O", 0.0194, 0.021, 0.6547], ["O", 0.9802, 0.2277, 0.7063], ["Al", 0.6515, 0.028, 0.8885], ["Al", 0.0033, 0.581, 0.8328], ["O", 0.7095, 0.8529, 0.9621], ["O", 0.1161, 0.9013, 0.9066], ["Si", 0.6526, 0.9077, 0.7531], ["O", 0.5277, 0.0456, 0.9584], ["Al", 0.336, 0.5001, 0.676], ["Al", 0.0416, 0.7237, 0.8922], ["Si", 0.36, 0.7515, 0.8923], ["Al", 0.6226, 0.1925, 0.9377], ["N", 0.6951, 0.3539, 0.9566], ["Al", 0.9355, 0.7745, 0.7223], ["O", 0.1455, 0.0965, 0.7116], ["O", 0.9441, 0.4605, 0.8619], ["Al", 0.3312, 0.1182, 0.8325], ["O", 0.4678, 0.4916, 0.7618], ["O", 0.8788, 0.1735, 0.9628], ["Al", 0.7958, 0.4045, 0.8857], ["Si", 0.3688, 0.8274, 0.7422], ["Al", 0.3632, 0.4862, 0.887], ["Al", 0.8454, 0.5194, 0.9465], ["O", 0.1664, 0.0338, 0.7753]]}, "structure_after_r2scan": {"lattice_angstrom": [[9.567, 5.524, 0.0], [-9.567, 5.524, 0.0], [0.0, 0.0, 45.459]], "sites_fractional": [["Ga", 0.9976, 0.4938, 0.6154], ["Ga", 0.1709, 0.8243, 0.6158], ["Ga", 0.0039, 0.9987, 0.6147], ["Ga", 0.1658, 0.3344, 0.6184], ["Ga", 0.3339, 0.6612, 0.6154], ["Ga", 0.3293, 0.1594, 0.6191], ["Ga", 0.4915, 0.4854, 0.6173], ["Ga", 0.6669, 0.8292, 0.6179], ["Ga", 0.498, 0.9925, 0.6182], ["Ga", 0.6663, 0.3358, 0.619], ["Ga", 0.8317, 0.6599, 0.6163], ["Ga", 0.8357, 0.1679, 0.6155], ["N", 0.1673, 0.6597, 0.6015], ["N", 0.332, 0.9959, 0.6037], ["N", 0.1704, 0.1694, 0.6035], ["N", 0.3329, 0.4964, 0.6024], ["N", 0.5017, 0.8294, 0.6027], ["N", 0.4956, 0.3227, 0.603], ["N", 0.6615, 0.658, 0.6046], ["N", 0.8339, 0.9968, 0.6025], ["N", 0.6637, 0.1643, 0.6053], ["N", 0.8307, 0.4938, 0.6017], ["N", 0.0035, 0.8291, 0.6035], ["N", 0.0014, 0.3308, 0.6015], ["Ga", 0.1667, 0.6655, 0.5593], ["Ga", 0.3335, 0.0003, 0.5605], ["Ga", 0.1685, 0.1686, 0.5605], ["Ga", 0.3331, 0.4993, 0.5599], ["Ga", 0.5006, 0.8331, 0.5601], ["Ga", 0.4994, 0.3316, 0.5604], ["Ga", 0.6654, 0.6653, 0.5608], ["Ga", 0.833, 0.9996, 0.5599], ["Ga", 0.6659, 0.167, 0.5611], ["Ga", 0.8325, 0.4984, 0.5597], ["Ga", 0.0006, 0.8324, 0.5601], ["Ga", 0.0009, 0.3334, 0.5595], ["N", 0.0, 0.5, 0.546], ["N", 0.1667, 0.8333, 0.546], ["N", 0.0, 0.0, 0.546], ["N", 0.1667, 0.3333, 0.546], ["N", 0.3333, 0.6667, 0.546], ["N", 0.3333, 0.1667, 0.546], ["N", 0.5, 0.5, 0.546], ["N", 0.6667, 0.8333, 0.546], ["N", 0.5, 0.0, 0.546], ["N", 0.6667, 0.3333, 0.546], ["N", 0.8333, 0.6667, 0.546], ["N", 0.8333, 0.1667, 0.546], ["Ga", 0.0, 0.5, 0.5029], ["Ga", 0.1667, 0.8333, 0.5029], ["Ga", 0.0, 0.0, 0.5029], ["Ga", 0.1667, 0.3333, 0.5029], ["Ga", 0.3333, 0.6667, 0.5029], ["Ga", 0.3333, 0.1667, 0.5029], ["Ga", 0.5, 0.5, 0.5029], ["Ga", 0.6667, 0.8333, 0.5029], ["Ga", 0.5, 0.0, 0.5029], ["Ga", 0.6667, 0.3333, 0.5029], ["Ga", 0.8333, 0.6667, 0.5029], ["Ga", 0.8333, 0.1667, 0.5029], ["N", 0.1667, 0.6667, 0.4889], ["N", 0.3333, 1.0, 0.4889], ["N", 0.1667, 0.1667, 0.4889], ["N", 0.3333, 0.5, 0.4889], ["N", 0.5, 0.8333, 0.4889], ["N", 0.5, 0.3333, 0.4889], ["N", 0.6667, 0.6667, 0.4889], ["N", 0.8333, 1.0, 0.4889], ["N", 0.6667, 0.1667, 0.4889], ["N", 0.8333, 0.5, 0.4889], ["N", 0.0, 0.8333, 0.4889], ["N", 1.0, 0.3333, 0.4889], ["Ga", 0.1667, 0.6667, 0.4458], ["Ga", 0.3333, 1.0, 0.4458], ["Ga", 0.1667, 0.1667, 0.4458], ["Ga", 0.3333, 0.5, 0.4458], ["Ga", 0.5, 0.8333, 0.4458], ["Ga", 0.5, 0.3333, 0.4458], ["Ga", 0.6667, 0.6667, 0.4458], ["Ga", 0.8333, 1.0, 0.4458], ["Ga", 0.6667, 0.1667, 0.4458], ["Ga", 0.8333, 0.5, 0.4458], ["Ga", 0.0, 0.8333, 0.4458], ["Ga", 1.0, 0.3333, 0.4458], ["N", 0.0, 0.5, 0.4317], ["N", 0.1667, 0.8333, 0.4317], ["N", 0.0, 0.0, 0.4317], ["N", 0.1667, 0.3333, 0.4317], ["N", 0.3333, 0.6667, 0.4317], ["N", 0.3333, 0.1667, 0.4317], ["N", 0.5, 0.5, 0.4317], ["N", 0.6667, 0.8333, 0.4317], ["N", 0.5, 0.0, 0.4317], ["N", 0.6667, 0.3333, 0.4317], ["N", 0.8333, 0.6667, 0.4317], ["N", 0.8333, 0.1667, 0.4317], ["Ga", 0.0, 0.5, 0.3887], ["Ga", 0.1667, 0.8333, 0.3887], ["Ga", 0.0, 0.0, 0.3887], ["Ga", 0.1667, 0.3333, 0.3887], ["Ga", 0.3333, 0.6667, 0.3887], ["Ga", 0.3333, 0.1667, 0.3887], ["Ga", 0.5, 0.5, 0.3887], ["Ga", 0.6667, 0.8333, 0.3887], ["Ga", 0.5, 0.0, 0.3887], ["Ga", 0.6667, 0.3333, 0.3887], ["Ga", 0.8333, 0.6667, 0.3887], ["Ga", 0.8333, 0.1667, 0.3887], ["N", 0.1667, 0.6667, 0.3746], ["N", 0.3333, 1.0, 0.3746], ["N", 0.1667, 0.1667, 0.3746], ["N", 0.3333, 0.5, 0.3746], ["N", 0.5, 0.8333, 0.3746], ["N", 0.5, 0.3333, 0.3746], ["N", 0.6667, 0.6667, 0.3746], ["N", 0.8333, 1.0, 0.3746], ["N", 0.6667, 0.1667, 0.3746], ["N", 0.8333, 0.5, 0.3746], ["N", 0.0, 0.8333, 0.3746], ["N", 1.0, 0.3333, 0.3746], ["H", 0.3333, 1.0, 0.3522], ["H", 0.1667, 0.1667, 0.3522], ["H", 0.3333, 0.5, 0.3522], ["H", 0.5, 0.8333, 0.3522], ["H", 0.6667, 0.6667, 0.3522], ["H", 0.6667, 0.1667, 0.3522], ["H", 0.8333, 0.5, 0.3522], ["H", 0.0, 0.8333, 0.3522], ["H", 1.0, 0.3333, 0.3522], ["Ga", 0.0003, 0.5061, 0.0014], ["Ga", 0.1673, 0.8353, 0.0019], ["Ga", 0.9975, 0.0019, 0.0002], ["Ga", 0.17, 0.3401, 0.9997], ["Ga", 0.3333, 0.6714, 0.0017], ["Ga", 0.3266, 0.1658, 0.9968], ["Ga", 0.5025, 0.5089, 0.0005], ["Ga", 0.6678, 0.8378, 0.002], ["Ga", 0.5056, 0.01, 0.9973], ["Ga", 0.6689, 0.3369, 0.997], ["Ga", 0.8314, 0.6693, 0.0015], ["Ga", 0.8364, 0.1717, 0.0027], ["N", 0.1682, 0.6719, 0.0157], ["N", 0.3349, 0.0056, 0.0126], ["N", 0.1651, 0.1688, 0.0133], ["N", 0.3359, 0.5057, 0.015], ["N", 0.501, 0.8405, 0.0132], ["N", 0.4957, 0.3342, 0.0111], ["N", 0.6678, 0.6712, 0.0155], ["N", 0.8351, 0.0034, 0.0155], ["N", 0.6693, 0.1725, 0.0144], ["N", 0.8317, 0.5036, 0.0149], ["N", 0.0, 0.8367, 0.0141], ["N", 0.0038, 0.3401, 0.0151], ["Ga", 0.1666, 0.667, 0.0579], ["Ga", 0.3346, 0.0018, 0.0562], ["Ga", 0.167, 0.1672, 0.0565], ["Ga", 0.3335, 0.5004, 0.0574], ["Ga", 0.5002, 0.8351, 0.0567], ["Ga", 0.4994, 0.3329, 0.0556], ["Ga", 0.6668, 0.6669, 0.0578], ["Ga", 0.8341, 0.0006, 0.0578], ["Ga", 0.6667, 0.1677, 0.0568], ["Ga", 0.8325, 0.4996, 0.0571], ["Ga", 0.9997, 0.8336, 0.0572], ["Ga", 0.001, 0.3345, 0.0574], ["N", 0.0, 0.5, 0.0712], ["N", 0.1667, 0.8333, 0.0712], ["N", 0.0, 0.0, 0.0712], ["N", 0.1667, 0.3333, 0.0712], ["N", 0.3333, 0.6667, 0.0712], ["N", 0.3333, 0.1667, 0.0712], ["N", 0.5, 0.5, 0.0712], ["N", 0.6667, 0.8333, 0.0712], ["N", 0.5, 0.0, 0.0712], ["N", 0.6667, 0.3333, 0.0712], ["N", 0.8333, 0.6667, 0.0712], ["N", 0.8333, 0.1667, 0.0712], ["Ga", 0.0, 0.5, 0.1143], ["Ga", 0.1667, 0.8333, 0.1143], ["Ga", 0.0, 0.0, 0.1143], ["Ga", 0.1667, 0.3333, 0.1143], ["Ga", 0.3333, 0.6667, 0.1143], ["Ga", 0.3333, 0.1667, 0.1143], ["Ga", 0.5, 0.5, 0.1143], ["Ga", 0.6667, 0.8333, 0.1143], ["Ga", 0.5, 0.0, 0.1143], ["Ga", 0.6667, 0.3333, 0.1143], ["Ga", 0.8333, 0.6667, 0.1143], ["Ga", 0.8333, 0.1667, 0.1143], ["N", 0.1667, 0.6667, 0.1283], ["N", 0.3333, 1.0, 0.1283], ["N", 0.1667, 0.1667, 0.1283], ["N", 0.3333, 0.5, 0.1283], ["N", 0.5, 0.8333, 0.1283], ["N", 0.5, 0.3333, 0.1283], ["N", 0.6667, 0.6667, 0.1283], ["N", 0.8333, 1.0, 0.1283], ["N", 0.6667, 0.1667, 0.1283], ["N", 0.8333, 0.5, 0.1283], ["N", 0.0, 0.8333, 0.1283], ["N", 1.0, 0.3333, 0.1283], ["Ga", 0.1667, 0.6667, 0.1714], ["Ga", 0.3333, 1.0, 0.1714], ["Ga", 0.1667, 0.1667, 0.1714], ["Ga", 0.3333, 0.5, 0.1714], ["Ga", 0.5, 0.8333, 0.1714], ["Ga", 0.5, 0.3333, 0.1714], ["Ga", 0.6667, 0.6667, 0.1714], ["Ga", 0.8333, 1.0, 0.1714], ["Ga", 0.6667, 0.1667, 0.1714], ["Ga", 0.8333, 0.5, 0.1714], ["Ga", 0.0, 0.8333, 0.1714], ["Ga", 1.0, 0.3333, 0.1714], ["N", 0.0, 0.5, 0.1855], ["N", 0.1667, 0.8333, 0.1855], ["N", 0.0, 0.0, 0.1855], ["N", 0.1667, 0.3333, 0.1855], ["N", 0.3333, 0.6667, 0.1855], ["N", 0.3333, 0.1667, 0.1855], ["N", 0.5, 0.5, 0.1855], ["N", 0.6667, 0.8333, 0.1855], ["N", 0.5, 0.0, 0.1855], ["N", 0.6667, 0.3333, 0.1855], ["N", 0.8333, 0.6667, 0.1855], ["N", 0.8333, 0.1667, 0.1855], ["Ga", 0.0, 0.5, 0.2285], ["Ga", 0.1667, 0.8333, 0.2285], ["Ga", 0.0, 0.0, 0.2285], ["Ga", 0.1667, 0.3333, 0.2285], ["Ga", 0.3333, 0.6667, 0.2285], ["Ga", 0.3333, 0.1667, 0.2285], ["Ga", 0.5, 0.5, 0.2285], ["Ga", 0.6667, 0.8333, 0.2285], ["Ga", 0.5, 0.0, 0.2285], ["Ga", 0.6667, 0.3333, 0.2285], ["Ga", 0.8333, 0.6667, 0.2285], ["Ga", 0.8333, 0.1667, 0.2285], ["N", 0.1667, 0.6667, 0.2426], ["N", 0.3333, 1.0, 0.2426], ["N", 0.1667, 0.1667, 0.2426], ["N", 0.3333, 0.5, 0.2426], ["N", 0.5, 0.8333, 0.2426], ["N", 0.5, 0.3333, 0.2426], ["N", 0.6667, 0.6667, 0.2426], ["N", 0.8333, 1.0, 0.2426], ["N", 0.6667, 0.1667, 0.2426], ["N", 0.8333, 0.5, 0.2426], ["N", 0.0, 0.8333, 0.2426], ["N", 1.0, 0.3333, 0.2426], ["H", 0.3333, 1.0, 0.265], ["H", 0.1667, 0.1667, 0.265], ["H", 0.3333, 0.5, 0.265], ["H", 0.5, 0.8333, 0.265], ["H", 0.6667, 0.6667, 0.265], ["H", 0.6667, 0.1667, 0.265], ["H", 0.8333, 0.5, 0.265], ["H", 0.0, 0.8333, 0.265], ["H", 1.0, 0.3333, 0.265], ["O", 0.2037, 0.4562, 0.8679], ["O", 0.3432, 0.6621, 0.6576], ["O", 0.2952, 0.6798, 0.7584], ["O", 0.0908, 0.2171, 0.7537], ["Al", 0.2938, 0.5745, 0.8383], ["O", 0.7053, 0.8623, 0.6573], ["Al", 0.6738, 0.7804, 0.6957], ["N", 0.9767, 0.3287, 0.9098], ["O", 0.3625, 0.7307, 0.8573], ["O", 0.7626, 0.6864, 0.7056], ["Al", 0.6236, 0.6275, 0.7782], ["O", 0.0532, 0.8301, 0.6924], ["N", 0.7949, 0.0186, 0.9073], ["O", 0.9392, 0.7745, 0.8011], ["Al", 0.1641, 0.6718, 0.9454], ["Al", 0.9703, 0.5104, 0.7312], ["Al", 0.6381, 0.375, 0.7477], ["O", 0.7488, 0.1674, 0.8071], ["Al", 0.8382, 0.0072, 0.9448], ["O", 0.318, 0.1356, 0.662], ["O", 0.3063, 0.6596, 0.961], ["O", 0.6905, 0.9584, 0.8557], ["Al", 0.4646, 0.4885, 0.7228], ["O", 0.9091, 0.9837, 0.8134], ["N", 0.1823, 0.3627, 0.9582], ["Al", 0.811, 0.323, 0.7827], ["O", 0.51, 0.1548, 0.8408], ["Al", 0.3497, 0.5326, 0.9439], ["O", 0.1539, 0.8225, 0.9601], ["O", 0.6501, 0.7931, 0.7779], ["O", 0.2819, 0.9103, 0.7473], ["N", 0.1725, 0.6718, 0.9033], ["Al", 0.1265, 0.9553, 0.9432], ["O", 0.806, 0.3765, 0.7454], ["O", 0.0819, 0.4812, 0.7072], ["O", 0.1533, 0.5956, 0.8188], ["O", 0.88, 0.5628, 0.9083], ["Al", 0.8651, 0.0258, 0.6681], ["O", 0.6239, 0.2776, 0.7812], ["O", 0.8407, 0.9534, 0.7017], ["O", 0.1494, 0.9856, 0.8414], ["Al", 0.0057, 0.3461, 0.9478], ["Al", 0.1381, 0.039, 0.879], ["O", 0.8863, 0.496, 0.8018], ["O", 0.1869, 0.7763, 0.6568], ["Al", 0.8283, 0.0741, 0.8301], ["O", 0.9506, 0.9425, 0.8724], ["O", 0.638, 0.3645, 0.6583], ["O", 0.2643, 0.1305, 0.9547], ["O", 0.9994, 0.7149, 0.854], ["Al", 0.4046, 0.419, 0.8004], ["Si", 0.3095, 0.0365, 0.7686], ["Al", 0.1957, 0.5536, 0.7837], ["O", 0.3346, 0.1622, 0.875], ["O", 0.9926, 0.6743, 0.7473], ["O", 0.6938, 0.7231, 0.9074], ["O", 0.9476, 0.1967, 0.8538], ["Al", 0.889, 0.6282, 0.779], ["Al", 0.0064, 0.3516, 0.6762], ["O", 0.9912, 0.4907, 0.6553], ["O", 0.8744, 0.1826, 0.6552], ["O", 0.5054, 0.6099, 0.6931], ["O", 0.4206, 0.4168, 0.6551], ["Al", 0.5685, 0.1395, 0.8063], ["Al", 0.139, 0.0113, 0.6805], ["Al", 0.9575, 0.1712, 0.8908], ["Al", 0.0725, 0.4713, 0.8863], ["Al", 0.1088, 0.359, 0.7303], ["O", 0.0503, 0.4355, 0.7621], ["O", 0.3624, 0.3976, 0.9179], ["Al", 0.5186, 0.2347, 0.8742], ["O", 0.7247, 0.561, 0.7621], ["O", 0.3812, 0.0329, 0.7991], ["O", 0.4608, 0.9444, 0.6571], ["O", 0.166, 0.381, 0.6577], ["O", 0.3841, 0.6295, 0.9092], ["Al", 0.2081, 0.1626, 0.7452], ["O", 0.4555, 0.5328, 0.856], ["O", 0.2832, 0.4123, 0.7132], ["N", 0.6483, 0.2084, 0.8968], ["O", 0.7949, 0.0498, 0.7539], ["O", 0.5121, 0.5726, 0.9614], ["Al", 0.9338, 0.0725, 0.7302], ["Al", 0.6783, 0.6927, 0.944], ["Al", 0.2237, 0.2495, 0.9341], ["O", 0.8054, 0.6504, 0.9603], ["O", 0.3472, 0.8016, 0.7063], ["O", 0.5837, 0.5317, 0.811], ["Al", 0.9462, 0.8484, 0.8392], ["O", 0.1105, 0.1535, 0.905], ["Al", 0.7306, 0.5252, 0.6866], ["N", 0.0033, 0.514, 0.9597], ["O", 0.8902, 0.5463, 0.7005], ["O", 0.3778, 0.1854, 0.7505], ["O", 0.3044, 0.5034, 0.804], ["Al", 0.7675, 0.8594, 0.8805], ["O", 0.6457, 0.4228, 0.868], ["O", 0.9303, 0.901, 0.747], ["O", 0.5949, 0.8225, 0.7237], ["O", 0.8493, 0.641, 0.6551], ["O", 0.5166, 0.934, 0.7594], ["O", 0.4718, 0.9048, 0.9004], ["N", 0.5627, 0.3953, 0.7108], ["Al", 0.0052, 0.6569, 0.6724], ["Si", 0.3406, 0.8022, 0.6713], ["Al", 0.4698, 0.3035, 0.6755], ["O", 0.9872, 0.982, 0.958], ["Al", 0.9769, 0.9365, 0.784], ["O", 0.3388, 0.2562, 0.8132], ["Al", 0.6245, 0.5621, 0.8492], ["O", 0.7587, 0.7344, 0.8506], ["O", 0.0167, 0.0189, 0.6551], ["O", 0.9776, 0.2278, 0.7063], ["Al", 0.6457, 0.0244, 0.8883], ["Al", 0.997, 0.5775, 0.8328], ["O", 0.7077, 0.8508, 0.9622], ["O", 0.1113, 0.8979, 0.9065], ["Si", 0.6492, 0.9043, 0.7542], ["O", 0.5263, 0.0443, 0.9583], ["Al", 0.3346, 0.4999, 0.676], ["Al", 0.0359, 0.721, 0.8919], ["Si", 0.354, 0.7489, 0.892], ["Al", 0.6199, 0.1904, 0.9372], ["N", 0.6916, 0.3515, 0.9564], ["Al", 0.9331, 0.7745, 0.7229], ["O", 0.1417, 0.0964, 0.7114], ["O", 0.9369, 0.4568, 0.862], ["Al", 0.3234, 0.1142, 0.8325], ["O", 0.4634, 0.4905, 0.7618], ["O", 0.8771, 0.1711, 0.9629], ["Al", 0.7876, 0.4029, 0.8853], ["Si", 0.3678, 0.8277, 0.7423], ["Al", 0.357, 0.4829, 0.8867], ["Al", 0.8413, 0.5168, 0.9462], ["O", 0.1597, 0.029, 0.775]]}, "definitions": "The barrier for holes is the channel's valence edge less the insulator's, and that for electrons is the insulator's conduction edge less the channel's. By our own rule, the glass's valence edge passes over one filled level for every 20 anions, which in oxides usually puts it 0.2 to 0.7 eV under the highest, and with nitrogen can put it further. Its conduction edge passes over up to as many empty levels that are spread over fewer than ten atoms.", "run_times": ["r²SCAN and HSE06 on the channel's crystal (4 atoms): 11 s on 16 vCPUs (Intel Xeon).", "melt, quench and vibrations of the glass with PET-MAD, 6 runs (124 atoms): 2,139 to 3,249 s each on 4 vCPUs (AMD EPYC).", "r²SCAN relaxation of the glass in the DFT code, 6 runs (124 atoms): 115 to 525 s each on 16 vCPUs (AMD EPYC, Intel Xeon).", "levels of the glass in the DFT code, once with HSE06 and twice with dielectric-dependent PBE0, 6 runs (124 atoms): 134 to 297 s each on 16 vCPUs (AMD EPYC).", "melt and quench of the insulator on the channel with PET-MAD, 10 runs (303 atoms): 1,442 to 3,400 s each on 16 vCPUs (AMD EPYC).", "r²SCAN relaxation of the stack in the DFT code, 10 runs (393 atoms): 274 to 1,397 s each on 16 vCPUs (AMD EPYC, Intel Xeon)."]}